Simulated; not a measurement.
{"formula": "Sn", "space_group": "Fd-3m", "property": "relaxed structure and ground state", "method": {"name": "HSEsol", "program": "dft", "in_general": "The crystal is relaxed with density functional theory in a plane-wave PAW code, using HSEsol, a hybrid of PBEsol with a quarter of exact exchange at short range, with spin. DFT starts from a learned potential's guess (PET-MAD or PET-OMat) where that lies near the starting structure, and from the starting structure too where the guess goes far. A few collinear magnetic orders are tried wherever a moment survives, and the relaxation keeps the starting symmetry unless such an order lowers it. All this is at 0 K, for perfectly ordered crystals, without zero-point energy, spin–orbit coupling, a Hubbard U or long-range dispersion forces. Here r²SCAN relaxes each crystal first and searches its magnetic orders. HSEsol then relaxes it again on a coarser k-mesh, and its energy is corrected to the usual mesh by the change that r²SCAN shows between the two. In HSE06, where we tested it, that leaves an error of about 2 meV per atom in an insulator, and up to 20 in a metal. Where both functionals give a crystal no moments and a gap of over 0.15 eV, and r²SCAN shows that the coarser mesh displaces its structure, that is corrected in the same way.", "caveats": ["HSEsol keeps HSE06's screening length, which HSE06's authors chose partly by its agreement with 13 solids' measured band gaps."]}, "notes": ["Formation energy: 0.000 eV per atom, from grey Sn (space group Fd-3m).", "HSEsol began from r²SCAN's result, and ran on a coarser k-mesh. Its energy is corrected to the usual mesh by the change that r²SCAN shows between the two, which in a metal leaves it uncertain by 5 to 20 meV per atom."], "values": {"volume_Å3_per_atom": 34.11, "density_g_per_cm3": 5.78, "formation_energy_eV_per_atom": 0.0, "band_gap_eV": 0.0, "magnetic_order": "none"}, "structure": {"origin_choice": 2, "cell": {"a": 6.486}, "sites": [["Sn", "8a", 0.125, 0.125, 0.125]], "relaxed_in": "HSEsol", "starting_structure": "a measured one from the Crystallography Open Database", "before_relaxation": {"space_group": "Fd-3m", "origin_choice": 2, "cell": {"a": 6.491}, "sites": [["Sn", "8a", 0.125, 0.125, 0.125]]}}, "measured": ["Measured at an unlisted temperature: a = 6.491 Å (Wyckoff, Crystal Structures, volume 1, 1963; COD 9008568). The relaxed volume is 0.2% smaller."], "notes_on_the_results": {"notes": ["Relaxed Sn: space group Fd-3m, 2 atoms in the primitive cell, 34.11 Å³ per atom, 5.78 g/cm³", "Neighbours: Sn has 4 Sn at 2.81 Å [tetrahedron].", "Magnetism: no moments.", "r²SCAN had relaxed the crystal to 35.39 Å³ per atom.", "Band gap (HSEsol): none, or under 0.05 eV. The band edges aren't followed once the gap has closed, so how far the bands overlap or have crossed is unknown."]}, "run_times": {"this_calculation": ["r²SCAN single point, 3 runs (2 atoms): from 2 s (9×9×9 k-mesh) to 4 s (15×15×15 k-mesh) on 4 vCPUs (Intel Xeon), summing to 9 s.", "r²SCAN relaxation, 2 runs (2 atoms): 5 s (14×14×14 k-mesh, 2 steps) and 8 s (11×11×11 k-mesh, 4 steps) on 4 vCPUs (Intel Xeon).", "HSEsol relaxation (2 atoms, 9×9×9 k-mesh, 5 steps): 3.7 min on 16 vCPUs (Intel Xeon).", "Together these used 61 vCPU-minutes."]}}